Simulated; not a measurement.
{"formula": "Ba6Ag3Au", "space_group": "P2_1/m", "property": "pair of antisites", "of": {"defect": "Ag and Au on each other's sites", "charge": 0}, "method": {"name": "r²SCAN supercell, relaxed in a fixed cell", "program": "dft", "known_error": "It wasn't checked against measurement; in our tests larger cells changed it by up to 0.52 eV, and may change it by more where the two atoms aren't neighbours or leave their sites."}, "notes": ["Two nearby atoms of unlike elements, from among Ag, Au and Ba, were exchanged in a ferromagnetic supercell of 60 atoms that repeats every 12.8 Å, and all atoms were relaxed in the fixed cell.", "An element's sites are numbered in the order in which the structure lists them.", "The values leave out spin–orbit coupling."], "caution": "The crystal's structure or ground state is in some doubt; see the notes after the results.", "values": {"energy_to_exchange_two_nearby_atoms_eV": -0.07}, "structure": {"cell": {"a": 12.793, "b": 4.644, "c": 15.561, "beta": 112.42}, "sites": [["Ba", "2e", 0.0162, 0.25, 0.3886], ["Ba", "2e", 0.0599, 0.25, 0.901], ["Ba", "2e", 0.3993, 0.25, 0.5903], ["Ba", "2e", 0.6545, 0.25, 0.9005], ["Ba", "2e", 0.6628, 0.25, 0.1974], ["Ba", "2e", 0.7371, 0.25, 0.6781], ["Ag", "2e", 0.1644, 0.25, 0.1484], ["Ag", "2e", 0.4318, 0.25, 0.9764], ["Ag", "2e", 0.8071, 0.25, 0.4705], ["Au", "2e", 0.4261, 0.25, 0.2671]], "relaxed_in": "r²SCAN", "starting_structure": "a calculated one from the Alexandria database"}, "ground_state": {"method": "r²SCAN", "program": "dft", "energy_above_hull_meV_per_atom": 46, "magnetic_order": "ferromagnetic", "kind_of_order_is_decided_in_this_method": false}, "notes_on_the_results": {"notes": ["The cheapest pair that stays exchanged is Ag3–Au (4.69 Å), whose exchange takes −0.07 eV. Since that is below zero, the crystal is lower with some atoms exchanged than in this order.", "The mean distance to the atoms that were nearest to each site goes from 3.43 to 3.35 Å with Au on Ag3's site (6 Ba, which end at 3.29 to 3.52 Å) and from 3.36 to 3.38 Å with Ag on Au's site (6 Ba and 1 Ag, which end at 3.00 to 3.48 Å).", "It changes the crystal's net moment by −0.22 μB.", "A learned potential (PET-OMat) gave DFT its first guesses, and found no other low minimum by pushing the atoms around this pair, leaving aside any in which it goes back. Also relaxed: Ag1–Au (3.15 Å), 0.12 eV higher; Ag2–Au (4.55 Å), 0.17 eV higher; Ag1–Ba6 (7.27 Å), 1.87 eV higher; Ag1–Ba6 (7.40 Å) from a pushed guess, 1.98 eV higher; Ag1–Ba6 (7.40 Å) from its first guess, 2.02 eV higher; Ag3–Ba5 (6.09 Å) from a pushed guess, 2.04 eV higher; Ag3–Ba5 (6.09 Å) from its first guess, 2.08 eV higher; Ag1–Ba2 (5.85 Å), 2.26 eV higher; Ag2–Ba2 (6.47 Å), 2.35 eV higher; Au–Ba6 (6.11 Å), 2.38 eV higher; Ag3–Ba3 (6.17 Å), 2.55 eV higher; another Ag3–Ba3 (6.17 Å), 2.55 eV higher; and 4 more. Part of that comparison is only on the relaxation's coarser k-points. Ag3–Ba1 (3.40 Å), Ag3–Ba5 (3.93 Å), Ag3–Ba1 (3.37 Å), Ag3–Ba3 (3.37 Å), Ag1–Ba4 (3.56 Å), Au–Ba6 (3.44 Å), Au–Ba3 (3.39 Å), Ag1–Ba2 (3.54 Å), Ag1–Ba6 (3.42 Å), Au–Ba4 (3.35 Å), Ag2–Ba2 (4.44 Å), Ag2–Ba4 (3.48 Å), Au–Ba5 (3.58 Å), Ag2–Ba4 (3.45 Å), Ag2–Ba5 (3.42 Å) and Ag1–Ba2 (3.56 Å) don't count, since on relaxing one of the two atoms goes back to its own site. Ag1–Ba6 (7.27 Å), which is much dearer, fails a check, so its own energy is unsure. One Ba lies 9.3 Å away, about as far as the supercell reaches, yet its bond to one Ag, which is 9.1 Å from the defect, goes from 3.93 to 4.19 Å. So the distortion may be that of the defect and its copies together, and a lone one's may differ. Further pairs were relaxed only with that potential, which puts Ag2–Ba6 (6.92 Å), Ag3–Ba6 (3.67 Å), Ag1–Ba3 (6.37 Å) and 14 more higher, though it can misrank them, but can't rule out Ag1–Ba3 (5.98 Å), Ag3–Ba1 (5.74 Å), Ag2–Ba1 (6.76 Å) and 6 more.", "The remaining notes are on the crystal's structure and ground state.", "The magnetic order is undecided, since a rougher run with opposed spins, which are slight within the atomic spheres, ended near or below parallel spins and wasn't followed up. DFT often gives a metal weak moments that the real one lacks, so this one's may not be real."]}, "run_times": {"this_property": ["The learned potential PET-OMat, relaxations of a supercell with an antisite pair, 2 runs (60 atoms): 98 s (16 defect positions) and 2.1 min (40 defect positions) on 16 vCPUs.", "r²SCAN relaxation in a fixed cell, 46 runs (60 atoms, 6 k-points, spin-polarised): from 3.0 min (6 steps) to 86 min (22 steps) on 16 vCPUs, summing to 15 h.", "r²SCAN single point, 110 runs (spin-polarised): from 70 s (20 atoms, 18 k-points) to 45 min (60 atoms, 60 k-points) on 16 vCPUs, summing to 17 h.", "Together these used 505 vCPU-hours.", "Its runs, timed or not, include those on the perfect crystal."]}}